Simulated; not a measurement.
{"formula": "NdAl3Br12", "space_group": "P3_121", "property": "relaxed structure and formation energy", "method": {"name": "r²SCAN+rVV10", "program": "our DFT code", "known_error": "On crystals of molecules or chains in our tests, it missed measured formation enthalpies by 0.07 eV per atom and volumes by 3% on average. Its competing phases and elements may have used any of our builds. Put on one zero, their energies agreed within 0.13 meV per atom in nine of ten, but about one magnetic run in fifty ended in another state."}, "notes": ["The hull is built from a list of measured and predicted phases of these elements, in the same method. Most of those were relaxed by a learned potential and then loosely by DFT, which in a few left the potential's cell as it was.", "A label such as Al1 counts that element's sites, in the structure's order.", "The formation energy is relative to double hcp Nd, fcc Al and solid Br₂.", "Our list of phases has no other structure of this formula, so none was compared.", "Nd is calculated as trivalent, with its 4f electrons held in the core, so their moment and levels are left out. Its PAW file is pslibrary's, regenerated with an added f projector that was set by agreement with VASP.", "Holding 4f in the core leaves false steps in formation energy from one lanthanide to the next. The energy above the hull mostly cancels these steps. A frozen 4f shell overstates the lanthanides' contraction. In our r²SCAN tests against measured cells, insulators' volumes were typically 2% too large with Pr or Nd and 1 to 2% too small with Dy to Tm, against 0.5% too large with Y, La or Lu.", "The gap in r²SCAN+rVV10 is usually too narrow, but the 4f levels that are left out, above all Pr's and Tb's, can really lie inside a wide gap, and make the real one narrower still."], "structure": {"cell": {"a": 10.277, "c": 18.317}, "sites": [["Nd", "3a", 0.274, 0, "1/3"], ["Al", "3b", 0.8944, 0, "5/6"], ["Al", "6c", 0.3108, 0.6795, 0.6085], ["Br", "6c", 0.0302, 0.7834, 0.0632], ["Br", "6c", 0.075, 0.8739, 0.4702], ["Br", "6c", 0.0783, 0.5039, 0.5527], ["Br", "6c", 0.1171, 0.417, 0.9796], ["Br", "6c", 0.2123, 0.4971, 0.2024], ["Br", "6c", 0.2366, 0.7009, 0.3778]], "relaxed_in": "r²SCAN+rVV10", "before_relaxation": {"source": "a calculated one from the Materials Project", "space_group": "P3_121", "cell": {"a": 10.584, "c": 18.561}, "sites": [["Nd", "3a", 0.2654, 0, "1/3"], ["Al", "3b", 0.9049, 0, "5/6"], ["Al", "6c", 0.3014, 0.6644, 0.6098], ["Br", "6c", 0.033, 0.8004, 0.064], ["Br", "6c", 0.0691, 0.8724, 0.4692], ["Br", "6c", 0.0799, 0.4885, 0.5529], ["Br", "6c", 0.144, 0.425, 0.981], ["Br", "6c", 0.2196, 0.5069, 0.2056], ["Br", "6c", 0.2281, 0.7073, 0.3758]]}}, "values": {"formation_energy_eV_per_atom": -1.468, "energy_above_hull_meV_per_atom": 11, "band_gap_eV": 3.84, "gap_is_direct": true, "least_direct_gap_eV": 3.84, "density_g_per_cm3": 3.52, "volume_Å3_per_atom": 34.91, "magnetic_order_without_4f_moments": "none", "dimensions_of_bonding": 1, "is_polar": false, "nearest_neighbours_Å": {"Al–Br": 2.25, "Nd–Br": 2.95}, "neighbours": {"Nd": "8 Br at 2.95 to 3.10 Å", "Al1 and Al2": "4 Br at 2.25 to 2.39 Å [AlBr₄ tetrahedron, angles 99 to 118°]", "Br1, Br2, Br3 and Br6": "1 Al at 2.31 to 2.39 Å and 1 Nd at 2.95 to 3.10 Å", "Br4 and Br5": "1 Al at 2.25 to 2.26 Å"}, "shortest_distances_of_other_pairs_Å": {"Nd–Al": 3.92}, "lowest_mixture_of_other_formulas": [{"formula": "AlBr3", "space_group": "C2/m", "share_of_atoms": 0.75, "formation_energy_eV_per_atom": -1.246, "structure_is_by_analogy": true}, {"formula": "NdBr3", "space_group": "Cmcm", "share_of_atoms": 0.25, "formation_energy_eV_per_atom": -2.178, "structure_is_from": "the Materials Project"}], "energy_above_that_mixture_meV_per_atom": 11}, "notes_on_the_results": {"notes": ["DFT reaches this structure both by itself and after a learned potential has taken the relaxation's first steps. No distortion of lower symmetry was looked for, except any that an order of spins or orbitals brings, so the crystal may be unstable against one.", "Through its 8 Br, Nd shares edges with 4 Al. Through its 4 Br, Al1 shares edges with 2 Nd. Through its 4 Br, Al2 shares an edge with 1 Nd.", "The strongest bonds, judged by their lengths, form chains, and the shortest contact between those is Br–Br at 3.70 Å.", "The AlBr₃ in the mixture lies 26 meV per atom below a measured form, which is in space group P2_1/c (COD 1557154).", "The relaxed crystal is itself among the listed phases, one from the Materials Project, and the Materials Project or the COD lists a sample in its space group.", "No moments survive from a start with parallel spins.", "The band gap is direct, at K. The conduction bands are as low at M, to within 0.01 eV."]}, "run_times": {"relaxation_and_ground_state": ["The learned potential PET-OMat, first guess at the structure, which DFT may not use (48 atoms): 25 s on 4 vCPUs (AMD EPYC).", "Our DFT code, r²SCAN+rVV10 single point, 2 runs (48 atoms, 9 k-points, spin-polarised): 29 s each on 16 vCPUs (AMD EPYC).", "Our DFT code, r²SCAN+rVV10 relaxation, 4 runs (48 atoms): from 17 s (9 k-points, 2 steps) to 46 s (9 k-points, 9 steps) on 16 vCPUs (AMD EPYC), summing to 2.0 min.", "Our DFT code, r²SCAN+rVV10 single point with band energies, 2 runs (48 atoms, 9 k-points): 38 s (bands at 17 k-points) and 47 s (bands at 15 k-points) on 16 vCPUs (AMD EPYC).", "Together these used 71 vCPU-minutes."]}}